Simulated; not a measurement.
{"formula": "TiTaSn", "space_group": "I4/mmm", "property": "optical response and colour of a metal", "method": {"name": "r²SCAN", "program": "dft", "known_error": "In our tests on 21 metals, its reflectance near 633 nm missed the measured one by 4 percentage points in the median, but by 19 to 28 in copper, TiN and AuAl₂, and in an earlier test by 38 in VN."}, "notes": ["The spectrum is that of independent particles, without local fields or spin–orbit coupling. The free electrons' damping isn't calculated, but taken as 0.1 eV. The transitions between bands are smeared by 0.1 eV, and their lifetimes, which would smooth peaks and dips, are left out.", "A reflectance is a flat surface's at normal incidence, and the colour is that of its mirror reflection in daylight. They and ε are means over polarisations. The film is free-standing and has that mean ε, and the sunlight is AM1.5G. The sphere is far smaller than the wavelength, and a value for a range is a mean over photon energy. The dip is the lowest clear local minimum from 390 to 750 nm, and its place is only rough.", "The lowest plasmon is taken as the first energy at which ε₁ rises through zero with an ε₂ under 2, or under 5 if that zero is sharp. The strongest peak of energy loss can lie far higher. Over 8 eV ε₁ often grazes zero, so the plasmon can be many eV wide, and another zero could have counted. Its energy hasn't been tested against measurement."], "structure": {"cell": {"a": 3.986, "c": 14.712}, "sites": [["Ti", "4e", 0, 0, 0.1612], ["Ta", "4c", 0, 0.5, 0], ["Sn", "4e", 0, 0, 0.3522]], "relaxed_in": "r²SCAN", "starting_structure": "a calculated one from the Alexandria database"}, "values": {"unscreened_plasma_energy_of_free_electrons_eV": 3.08, "polarisation_of_plasmon_and_onset": "none, as they are those of the mean ε", "lowest_plasmon_eV": 18.1, "interband_onset_eV": null, "reflectance_percent": {"450 nm": 43, "550 nm": 46, "633 nm": 50, "650 nm": 51}, "permittivity_at_633_nm": {"ε1": 0.99, "ε2": 17}, "dip_in_reflectance": {"wavelength_nm": 440, "reflectance_percent": 42}, "interband_ε2": {"0.5 eV": 72, "0.75 eV": 49, "1 eV": 42, "1.25 eV": 29, "1.5 eV": 23, "2 eV": 16, "3 eV": 15, "5 eV": 9.8}, "colour_CIELAB": {"L*": 74, "a*": 1, "b*": 4, "C*": 4}, "sunlight_absorbed_by_an_opaque_piece_percent": 45, "daylight_through_a_10_nm_film_percent": 28, "width_of_hyperbolic_range_eV": 0.0, "absorption_of_a_small_sphere_in_water_um2_per_um3": {"400 to 700 nm": 14, "700 to 1350 nm": 5.3}, "mean_interband_ε2_from_800_to_2500_nm": 41}, "ground_state": {"method": "r²SCAN", "program": "dft", "energy_above_hull_meV_per_atom": 44, "magnetic_order": "none"}, "notes_on_the_results": {"notes": ["The free electrons' plasma energy is 3.08 eV (3.1 across c and 3.0 along c). The mean ε₁ first rises through zero at 0.46 eV, but with an ε₂ of 83 that is too damped to count as a plasmon. The lowest zero that is sharp, or has little loss, is the plasmon at 18.10 eV.", "The mean ε₂ of the transitions between bands is already over 1 at 0.3 eV, the lowest energy that is looked at, so no onset is given. A clear window, in which it stays under 1 just above the plasmon, is looked for only where the plasmon lies under 5 eV.", "At 633 nm, by axis, ε is −0.94 + 16i across c and 4.9 + 19i along c. Depending on the polarisation, it reflects 51% across c and 49% along c, a contrast of 2 points.", "The absorption of a small sphere of it in water has no strong, clear peak between 0.5 and 5 eV, but rises to 46 μm² per μm³ by 5 eV. The sphere's plasmon needs ε₁ near −3.5 and a small ε₂.", "From 3.87 eV to 6.80 eV, ε₁ is negative for one polarisation and positive for another, and that is the widest of several such stretches. But to count as hyperbolic it has to be larger in size than ε₂ in both, and no such range is 0.05 eV wide. Within that stretch it comes nearest at 6.23 eV, where ε is −5.6 + 8.4i across c and 7.9 + 11i along c."]}, "run_times": {"this_property": ["r²SCAN single point with independent-particle optics (6 atoms, 512 k-points, 95 bands, k·p interpolation between the k-points): 1.8 min on 4 vCPUs (AMD EPYC)."]}}